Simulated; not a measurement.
{"formula": "BaYCuTe3", "space_group": "Cmcm", "property": "band gap", "method": {"name": "HSE06, without phonons or spin–orbit coupling, but for the values that name the coupling", "program": "dft", "known_error": "In our tests on 80 compounds of Cu or Ag, HSE06 missed the measured gap by 0.35 eV on average, and was usually too narrow."}, "notes": ["The change that spin–orbit coupling makes to the gap is from HSE06 made self-consistent with it.", "Coordinates of k are in the reciprocal axes of the conventional cell."], "values": {"band_gap_eV": 1.16, "gap_type": "indirect", "valence_top_at": "Γ", "conduction_bottom_at": "zone-boundary point k = (0, 1, 0)", "least_direct_gap_eV": 1.5, "least_direct_gap_at": "zone-boundary point k = (0, 1, 0)", "band_gap_with_spin_orbit_eV": 0.9, "least_direct_gap_with_spin_orbit_eV": 1.3}, "structure": {"cell": {"a": 4.41, "b": 14.79, "c": 11.355}, "sites": [["Ba", "4c", 0, 0.2507, 0.25], ["Y", "4a", 0, 0, 0], ["Cu", "4c", 0, 0.5334, 0.25], ["Te", "4c", 0, 0.9306, 0.25], ["Te", "8f", 0, 0.3625, 0.5613]], "relaxed_in": "r²SCAN+rVV10", "starting_structure": "a measured one from the Crystallography Open Database"}, "ground_state": {"method": "r²SCAN+rVV10", "program": "dft", "energy_above_hull_meV_per_atom": 0, "band_gap_eV": 0.75, "band_gap_with_spin_orbit_eV": 0.56, "magnetic_order": "none"}, "run_times": {"this_property": ["HSE06 single point with band energies (12 atoms, 48 k-points, bands at 1 k-point): 39 s on 16 vCPUs (AMD EPYC).", "HSE06 single point (12 atoms, 48 k-points): 2.5 min on 16 vCPUs (AMD EPYC).", "HSE06 single point (12 atoms, 12 k-points): 14 s on 16 vCPUs (AMD EPYC).", "HSE06+SOC single point (12 atoms, 12 k-points): 82 s on 16 vCPUs (AMD EPYC).", "Together these used 75 vCPU-minutes."]}}